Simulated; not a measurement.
{"material": "Gd₅Si₃ on 3C-SiC(110)", "family": "contacts to silicon carbide", "design": {"semiconductor": "3C-SiC", "face": "(110)", "contact": "Gd5Si3"}, "name": "Gd₅Si₃ on 3C-SiC(110)", "semiconductor": "3C-SiC", "semiconductor_face": "(110)", "contact": "Gd5Si3", "contact_structure": "relaxed from COD 1533596", "contact_space_group": "P6_3/mcm", "spin": "none, so any magnetic order is left out", "terminating_element": null, "segregated_element": null, "method": "Periodic cells of alternating semiconductor and contact, each with two interfaces and its own orientation of the contact, which takes the strain. The learned potential PET-MAD chose each cell's endings and arrangement. Our DFT code then relaxed all but the semiconductor's middle in r²SCAN (PAW, 480 eV). A barrier joins r²SCAN's Fermi level to the bulk's HSE06 band edges through the electrostatic potential in that middle, with spin–orbit coupling in the valence edge. It and the interface energy are means of the cell's two interfaces. The interface energy is against the bulk semiconductor and the strained contact, whose strain energy is the learned potential's, at the chemical potentials given, which are in the middle of any range that is left free, and against the pure element for any added atoms. That with no reservoir has each cell at the potentials that favour it least, of those that the two crystals allow. A relaxation has settled once its forces are under 0.12 eV/Å and the next step promises under 0.03 eV, or once they are under 0.35 eV/Å and two steps have gained under 0.03 eV.", "check_against_measurements": {"summary": "This method failed its comparison with measurements on such contacts. Against 8 published barriers of cleanly laid or reacted contacts on bare 6H-SiC, it was 0.39 eV off (root mean square), and 0.18 eV too high on average. Seven more, on oxygen-covered 3C-SiC, were 0.71 eV too low. Over all 15, the difference between two contacts was 0.51 eV off, which is worse than the 0.41 eV of predicting none, and had the right sign in only 12 of 23 pairs that differ by 0.2 eV or more. Most compounds, and interface energies, are unchecked. The calculated gaps are 0.11 to 0.14 eV under the measured ones in Hara's thesis (Kyoto University). So these values are this method's, and aren't known to be a real contact's.", "properties": {}}, "known_limit": "Where our DFT code holds a lanthanide's 4f shell in the core, it uses pslibrary's PAW files with an added f projector. That projector was set by agreement with VASP, so a repeat in VASP isn't wholly independent.", "notes": ["with one cell, the barrier is that of the arrangement found, and another search could give a different one", "the 4f electrons of Gd are held in the core, as for a trivalent atom", "every interface is clean and at 0 K; the search lets the outer 3 to 4 Å of each crystal mix, which for a reactive metal can take up most or all of the contact, as that may be only 11 Å thick", "the search is short and can miss the lowest arrangement, and the barriers have no image lowering or band bending", "the k-mesh is shifted to leave out the zone's centre, so states at a band's very edge aren't sampled; a negative barrier means that the Fermi level lies in the band, and its size is rough", "VASP supplied the band edges' small steps from the k-mesh to the true extrema, and the spin–orbit shift", "the learned potential was given Y in place of Gd"], "electron_barrier_eV": 0.47, "hole_barrier_eV": 1.75, "hse06_band_gap_eV": 2.22, "interface_energy_J_per_m2": 1.8, "interface_energy_with_no_reservoir_J_per_m2": 1.8, "values_are": "means over the cells", "cells_without_a_result": 0, "barrier_standard_error_eV": 0.27, "barrier_standard_error_is": "from the 0.27 eV by which such a contact's cells usually scatter", "chemical_potentials_against_the_elements_eV": {"Si": -0.36, "C": -0.36, "Gd": -1.0}, "cells": [{"contact_face": "(10-10)", "contact_strains_percent": [2.1, -4.7], "area_angstrom2": 53.6, "formula": "C56Gd20Si68", "electron_barrier_eV": 0.47, "hole_barrier_eV": 1.75, "interface_energy_J_per_m2": 1.8, "k_mesh": [4, 4, 1], "largest_force_eV_per_angstrom": 0.067, "relaxation_settled": true, "thickest_mixed_layer_angstrom": 0.0, "contact_atoms": 32, "contact_atoms_over_3.6_angstrom_from_the_semiconductors": 20, "structure_from_the_learned_potential": {"lattice_angstrom": [[6.157, 0.0, 0.0], [0.0, 8.707, 0.0], [-1.545, -2.176, 36.214]], "species": ["Gd", "Gd", "Si", "Si", "Gd", "Gd", "Gd", "Gd", "Si", "Si", "C", "C", "C", "C", "Si", "Si", "Si", "Si", "Si", "Si", "C", "C", "Si", "C", "C", "Si", "Si", "C", "Si", "C", "Si", "C", "Si", "C", "Si", "C", "Si", "C", "Si", "C", "Si", "C", "Si", "C", "Si", "C", "Si", "C", "Si", "C", "Si", "C", "Si", "C", "Si", "C", "Si", "C", "Si", "C", "Si", "C", "Si", "C", "Si", "C", "Si", "C", "Si", "C", "Si", "C", "Si", "C", "Si", "C", "Si", "C", "Si", "C", "Si", "C", "Si", "C", "Si", "C", "Si", "C", "Si", "C", "Si", "Si", "Si", "Si", "C", "C", "C", "C", "C", "Si", "Si", "C", "Si", "Si", "C", "C", "Si", "C", "C", "C", "C", "Si", "Si", "Si", "Si", "Si", "Si", "Si", "C", "C", "C", "C", "Si", "Si", "Gd", "Gd", "Gd", "Gd", "Si", "Si", "Gd", "Gd", "Gd", "Gd", "Gd", "Gd", "Si", "Si", "Si", "Si", "Gd", "Gd", "Gd", "Gd"], "cartesian_positions_angstrom": [[0.001, 1.982, -12.95], [3.08, 6.345, -12.942], [3.08, 0.789, -12.912], [0.003, 7.465, -12.858], [3.077, 2.964, -10.891], [6.16, 5.298, -10.7], [1.553, 8.554, -10.459], [4.607, 8.552, -10.459], [3.077, 5.811, -10.268], [0.001, 2.389, -10.24], [-0.0, 7.509, -8.62], [-0.001, 3.313, -8.48], [3.08, 7.748, -8.449], [3.077, 3.273, -8.439], [4.523, 6.55, -8.38], [1.636, 6.552, -8.379], [1.572, 2.252, -8.37], [4.583, 2.252, -8.372], [6.157, 8.647, -7.002], [-0.0, 4.385, -6.962], [4.645, 1.059, -6.932], [1.512, 1.058, -6.933], [3.078, 4.331, -6.938], [4.601, 5.434, -6.907], [1.556, 5.434, -6.908], [3.079, 0.03, -6.913], [4.614, 6.536, -5.371], [3.078, 3.252, -5.392], [4.63, 2.176, -5.383], [3.079, 7.628, -5.386], [1.544, 6.537, -5.371], [6.157, 3.278, -5.414], [1.527, 2.175, -5.383], [6.157, 7.615, -5.416], [0.0, 0.0, -3.848], [4.618, 5.442, -3.848], [0.0, 4.354, -3.848], [4.618, 1.088, -3.848], [3.079, 0.0, -3.848], [1.539, 5.442, -3.848], [3.079, 4.354, -3.848], [1.539, 1.088, -3.848], [1.539, 2.177, -2.309], [0.0, 7.619, -2.309], [1.539, 6.531, -2.309], [0.0, 3.265, -2.309], [4.618, 2.177, -2.309], [3.079, 7.619, -2.309], [4.618, 6.531, -2.309], [3.079, 3.265, -2.309], [3.079, 4.354, -0.77], [1.539, 1.088, -0.77], [3.079, 0.0, -0.77], [1.539, 5.442, -0.77], [6.157, 4.354, -0.77], [4.618, 1.088, -0.77], [6.157, 0.0, -0.77], [4.618, 5.442, -0.77], [4.618, 6.531, 0.77], [3.079, 3.265, 0.77], [4.618, 2.177, 0.77], [3.079, 7.619, 0.77], [1.539, 6.531, 0.77], [0.0, 3.265, 0.77], [1.539, 2.177, 0.77], [0.0, 7.619, 0.77], [0.0, 0.0, 2.309], [4.618, 5.442, 2.309], [0.0, 4.354, 2.309], [4.618, 1.088, 2.309], [3.079, 0.0, 2.309], [1.539, 5.442, 2.309], [3.079, 4.354, 2.309], [1.539, 1.088, 2.309], [1.539, 2.177, 3.848], [0.0, 7.619, 3.848], [1.539, 6.531, 3.848], [0.0, 3.265, 3.848], [4.618, 2.177, 3.848], [3.079, 7.619, 3.848], [4.618, 6.531, 3.848], [3.079, 3.265, 3.848], [3.081, 4.352, 5.388], [1.539, 1.088, 5.388], [3.078, -0.001, 5.386], [1.54, 5.438, 5.389], [-0.002, 4.354, 5.387], [4.618, 1.086, 5.397], [0.0, -0.001, 5.386], [4.617, 5.443, 5.395], [1.539, 2.181, 6.92], [1.539, 6.518, 6.929], [4.618, 6.531, 6.935], [4.618, 2.172, 6.941], [0.003, 7.615, 6.928], [3.076, 7.614, 6.927], [3.084, 3.263, 6.932], [6.152, 3.264, 6.93], [1.54, 1.096, 8.46], [0.007, 0.003, 8.45], [3.072, 0.001, 8.45], [1.539, 5.423, 8.475], [3.092, 4.349, 8.466], [6.144, 4.349, 8.465], [4.618, 5.453, 8.498], [4.616, 1.078, 8.501], [1.539, 2.204, 9.99], [0.016, 7.609, 9.987], [3.061, 7.608, 9.988], [6.129, 3.231, 10.012], [3.106, 3.231, 10.012], [1.538, 6.505, 10.022], [4.617, 6.56, 10.046], [4.618, 2.113, 10.086], [3.043, 4.424, 11.452], [0.034, 4.423, 11.453], [0.098, 0.017, 11.461], [2.984, 0.016, 11.462], [1.538, 5.447, 11.522], [1.541, 1.214, 11.526], [4.616, 5.482, 11.56], [4.62, 0.973, 11.702], [4.618, 4.557, 13.324], [1.541, 7.982, 13.354], [3.064, 2.02, 13.537], [0.012, 2.021, 13.539], [4.614, 7.478, 13.776], [1.537, 5.14, 13.97], [4.617, 0.93, 15.934], [1.539, 2.967, 15.987], [1.539, 8.518, 16.022], [4.617, 4.157, 16.035], [4.618, 7.394, 17.798], [1.536, 5.223, 17.837], [3.084, 1.957, 18.394], [-0.004, 1.956, 18.396], [1.541, 7.982, 18.839], [4.616, 4.64, 18.847], [4.617, 0.287, 20.448], [1.538, 3.627, 20.455], [-0.005, 6.311, 20.9], [3.081, 6.313, 20.902], [4.614, 3.045, 21.498], [1.535, 0.868, 21.463]]}, "structure_relaxed_in_r2scan": {"lattice_angstrom": [[6.157, 0.0, 0.0], [0.0, 8.707, 0.0], [-1.541, -2.211, 36.362]], "species": ["Gd", "Gd", "Si", "Si", "Gd", "Gd", "Gd", "Gd", "Si", "Si", "C", "C", "C", "C", "Si", "Si", "Si", "Si", "Si", "Si", "C", "C", "Si", "C", "C", "Si", "Si", "C", "Si", "C", "Si", "C", "Si", "C", "Si", "C", "Si", "C", "Si", "C", "Si", "C", "Si", "C", "Si", "C", "Si", "C", "Si", "C", "Si", "C", "Si", "C", "Si", "C", "Si", "C", "Si", "C", "Si", "C", "Si", "C", "Si", "C", "Si", "C", "Si", "C", "Si", "C", "Si", "C", "Si", "C", "Si", "C", "Si", "C", "Si", "C", "Si", "C", "Si", "C", "Si", "C", "Si", "C", "Si", "Si", "Si", "Si", "C", "C", "C", "C", "C", "Si", "Si", "C", "Si", "Si", "C", "C", "Si", "C", "C", "C", "C", "Si", "Si", "Si", "Si", "Si", "Si", "Si", "C", "C", "C", "C", "Si", "Si", "Gd", "Gd", "Gd", "Gd", "Si", "Si", "Gd", "Gd", "Gd", "Gd", "Gd", "Gd", "Si", "Si", "Si", "Si", "Gd", "Gd", "Gd", "Gd"], "cartesian_positions_angstrom": [[0.0, 2.038, -12.995], [3.079, 6.366, -12.982], [3.079, 0.823, -12.922], [0.0, 7.548, -12.879], [3.079, 3.025, -10.885], [6.157, 5.328, -10.704], [1.562, 8.598, -10.476], [4.596, 8.598, -10.475], [3.079, 5.836, -10.272], [0.0, 2.393, -10.248], [0.0, 7.498, -8.62], [-0.0, 3.328, -8.49], [3.079, 7.74, -8.43], [3.079, 3.277, -8.433], [4.516, 6.542, -8.383], [1.641, 6.542, -8.383], [1.577, 2.23, -8.405], [4.58, 2.23, -8.405], [6.157, 8.65, -6.995], [0.0, 4.381, -6.971], [4.646, 1.064, -6.93], [1.512, 1.064, -6.93], [3.079, 4.33, -6.935], [4.603, 5.433, -6.902], [1.554, 5.432, -6.902], [3.079, 0.039, -6.911], [4.612, 6.536, -5.375], [3.079, 3.25, -5.387], [4.633, 2.177, -5.388], [3.079, 7.631, -5.38], [1.545, 6.536, -5.375], [6.157, 3.282, -5.409], [1.524, 2.177, -5.388], [6.157, 7.612, -5.407], [0.0, 0.0, -3.848], [4.618, 5.442, -3.848], [0.0, 4.354, -3.848], [4.618, 1.088, -3.848], [3.079, 0.0, -3.848], [1.539, 5.442, -3.848], [3.079, 4.354, -3.848], [1.539, 1.088, -3.848], [1.539, 2.177, -2.309], [0.0, 7.619, -2.309], [1.539, 6.531, -2.309], [0.0, 3.265, -2.309], [4.618, 2.177, -2.309], [3.079, 7.619, -2.309], [4.618, 6.531, -2.309], [3.079, 3.265, -2.309], [3.079, 4.354, -0.77], [1.539, 1.088, -0.77], [3.079, 0.0, -0.77], [1.539, 5.442, -0.77], [6.157, 4.354, -0.77], [4.618, 1.088, -0.77], [6.157, 0.0, -0.77], [4.618, 5.442, -0.77], [4.618, 6.531, 0.77], [3.079, 3.265, 0.77], [4.618, 2.177, 0.77], [3.079, 7.619, 0.77], [1.539, 6.531, 0.77], [0.0, 3.265, 0.77], [1.539, 2.177, 0.77], [0.0, 7.619, 0.77], [0.0, 0.0, 2.309], [4.618, 5.442, 2.309], [0.0, 4.354, 2.309], [4.618, 1.088, 2.309], [3.079, 0.0, 2.309], [1.539, 5.442, 2.309], [3.079, 4.354, 2.309], [1.539, 1.088, 2.309], [1.539, 2.177, 3.848], [0.0, 7.619, 3.848], [1.539, 6.531, 3.848], [0.0, 3.265, 3.848], [4.618, 2.177, 3.848], [3.079, 7.619, 3.848], [4.618, 6.531, 3.848], [3.079, 3.265, 3.848], [3.08, 4.352, 5.388], [1.539, 1.089, 5.384], [3.077, -0.002, 5.386], [1.539, 5.438, 5.387], [-0.002, 4.352, 5.388], [4.618, 1.085, 5.394], [0.001, -0.002, 5.386], [4.618, 5.443, 5.393], [1.54, 2.18, 6.92], [1.539, 6.517, 6.929], [4.617, 6.53, 6.937], [4.617, 2.171, 6.939], [0.003, 7.613, 6.924], [3.075, 7.614, 6.924], [3.084, 3.264, 6.929], [6.152, 3.263, 6.929], [1.539, 1.101, 8.454], [0.008, 0.001, 8.451], [3.07, 0.002, 8.451], [1.539, 5.42, 8.468], [3.094, 4.349, 8.469], [6.141, 4.348, 8.469], [4.618, 5.455, 8.493], [4.618, 1.075, 8.49], [1.539, 2.212, 9.988], [0.016, 7.603, 9.977], [3.062, 7.604, 9.977], [6.128, 3.235, 10.009], [3.107, 3.236, 10.009], [1.539, 6.501, 10.015], [4.617, 6.553, 10.051], [4.617, 2.114, 10.077], [3.041, 4.401, 11.485], [0.037, 4.4, 11.485], [0.103, 0.003, 11.459], [2.975, 0.003, 11.459], [1.539, 5.448, 11.514], [1.539, 1.204, 11.504], [4.618, 5.5, 11.57], [4.618, 0.957, 11.698], [4.617, 4.554, 13.325], [1.539, 7.996, 13.342], [3.055, 2.054, 13.551], [0.022, 2.054, 13.55], [4.617, 7.488, 13.775], [1.539, 5.186, 13.968], [4.617, 0.992, 15.95], [1.538, 2.976, 15.996], [1.538, 8.516, 16.051], [4.617, 4.19, 16.071], [4.617, 7.464, 17.846], [1.538, 5.228, 17.888], [3.083, 1.998, 18.455], [-0.006, 1.998, 18.456], [1.539, 8.019, 18.884], [4.617, 4.669, 18.906], [4.617, 0.312, 20.528], [1.539, 3.662, 20.549], [-0.006, 6.35, 20.98], [3.083, 6.35, 20.98], [4.617, 3.106, 21.586], [1.538, 0.87, 21.549]]}}], "run_times": ["structure search with the learned potential PET-MAD (144 atoms): 708 s on 16 vCPUs (AMD EPYC).", "r²SCAN relaxation in our DFT code (144 atoms): 196 s on 16 vCPUs (Intel Xeon).", "r²SCAN single point in our DFT code (144 atoms): 342 s on 16 vCPUs (Intel Xeon)."]}